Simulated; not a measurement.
{"what": "the Ga 2p and N 1s XPS lines at a defect", "defect": "a dangling bond on Ga, backed by three N", "place": "0.8 Å into the GaN from interface 1, the Ga face, (0001), of GaN under Al₂SiO₅", "stack": "Al₂SiO₅ on GaN(0001)", "series": ["XPS lines: the dangling bonds of one stack, in a stack of Al₂SiO₅ on GaN(0001)"], "model": "The clean cell has 275 atoms and is 11.5 × 11.5 Å in the plane. It repeats 13 Å of GaN and 11 Å of amorphous Al₂SiO₅, with no vacuum. The cell is a periodic stack of 13 Å of GaN(0001), at its own r²SCAN lattice in the plane, and 11 Å of amorphous Al₂SiO₅, of about 2.8 g/cm³. The channel's two faces have 14 Ga–O, 7 N–Al, 5 N–Si, 3 N–H and 1 Ga–H bonds. The film has just enough oxygen to close every shell. The learned potentials NEP89 and PET-MAD melted the film and cooled it over about 110 ps, with restraints that kept the faces' chosen bonds, the layers and a small dipole, and kept it from crystallising. It was chosen from several such quenches for a clean gap and a weak field in the channel, in r²SCAN. r²SCAN made and undid 12 defects in it, to let it settle, and relaxed its atoms and its period. A real interface has many local structures, and this is only one model.", "method": "XPS binding energies by ΔSCF in VASP 6.6.1, with plane waves to 420 eV and PAW potentials, in the screened hybrid HSE06, the meta-GGA r²SCAN and the GGA PBEsol, each self-consistent. A binding energy is the total energy with one core electron taken from one atom, less the ground state's, with the atoms held. The valence electrons relax about the hole. The hole is spherical and has no spin, and the other core electrons are frozen, so there are no multiplets, spin–orbit splittings, satellites or widths. The structures were relaxed beforehand in our DFT code's HSE06. The runs have the one k-point (¼, ¼, ¼). The electron leaves the cell, and the hole's periodic images are removed by this study's own solution of Komsa and Pasquarello's model, with the layers' calculated optical permittivities. That leaves a lone hole at its nearest interface, with the thick layer on each side going on for ever, and with any layer of under 8.5 Å between them as it is. No layer has free carriers. The defect has the lowest form that a search found near its site, from starts that were built by rule or proposed by learned potentials. It's named as it was built, and its bonds show what it became. Only a few of the added and near atoms have a hole. Most near ones were picked for a bond to an added atom or for the largest change of their potential in our DFT code, so they aren't typical. Each charge has the spin that a search for lower electronic states found in our DFT code, and keeps it with the hole. Of the charges that stayed at the defect, those given are up to three that HSE06 has lowest as the Fermi level crosses the gap of GaN, with the one at its top, and the neutral one of a bare O vacancy. None under −4 was tried, and those over +4 only for some impurities and added protons. The defect's own images are removed by that model too, with static permittivities, and its cell is lined up with the clean stack at the far atoms. The PAW files are Al_GW, Ga_d, H, N, O and Si_GW. VASP's warning from BRMIX comes once, as a charged cell's run starts from neutral atoms' densities, and is harmless there. Where mixing didn't settle, a run went on by direct minimisation, and any error from FEXCP is that first try's.", "known_errors": "Against measurements, this study's HSE06 values (r²SCAN's at metals) were off on average by 0.32 eV (28.4%) in 55 shifts of atoms at interfaces or defects (with the right sign in 50 of the 51 of 0.3 eV or more), 0.33 eV (12.1%) in 16 shifts between layers (with the right sign in 16 of the 16 of 0.3 eV or more) and 0.42 eV (42% of a typical shift of 1 eV) in 38 lines counted from another element's or from a metal's Fermi level. Our marks are 25% with nine right signs in ten for each of the first two groups, and 0.5 eV for the third. By those, the first misses. Without GeO₂'s values, whose miss led us to change Ge's PAW file, the first group was 0.29 eV (26.6%) off, and the first misses. 49 more measured values have no calculated one. A measured peak's assignment to a bonding is itself often inferred, and some were measured on another shell, as Ga's and Ge's 3d. Of the shifts in the first two groups, Ga's 6 were 0.39 eV (55%) off, too small. As a test of the frozen core, HSE06's shifts between gas molecules were set against all-electron ΔSCF in PySCF: Ga 2p was, on average over 2 shifts, 0.08 eV (5%) too large; N 1s was, on average over 5 shifts, 0.07 eV (2%) off. In r²SCAN, a cell of twice the area moved six shifts in three clean stacks by up to 0.04 eV (4% of a shift of 1 eV), and a 4 × 4 mesh of k-points by up to 0.01. A shift between two layers includes this model's interface dipole. Its error can only be judged from the band offsets, which have the functional's own error too. Over this study's defects the size checks average 0.02, 0.03 and 0.07 eV at charges 0, ±1 and ±2 (about 9, 3 and 6% of the initial-state changes), though far-reaching forms have none. At ±3 and ±4, where few have one, the correction for the defect's images averages 0.4 eV (25%). No higher charge has one, so those are the least sure. ", "notes": ["An unpaired electron splits the lines of the atoms that it lies on, and the values are of the mean."], "conventions": "A shift is positive where the binding energy is higher, and counts from a layer's mean line in the clean stack: Ga 2p and N 1s from that of the GaN. A mean line is that of the layer's regular inner atoms, with their mean initial state and the mean screening of up to three of them. A shift's initial-state part is that of the core's Kohn–Sham level in the ground state, and its final-state part is the rest, which comes from how the hole is screened. Each binding energy is calculated as a difference from the same line in a gas, and put on an absolute scale by the measured N 1s at 405.56 eV in NH₃ (as given in Huang, J. Chem. Theory Comput., 20, 7990, 2024). A shift uses no measured value. The valence edge of GaN is its bulk's, at the layer's middle in the clean stack, in each functional's own bands, and a crystal's includes spin–orbit coupling. Its distance from this cell's last filled level is our DFT code's, with r²SCAN's for PBEsol. A measurement from the Fermi level is higher by that level's height over the edge. An IAO charge is an atom's charge in our DFT code's intrinsic atomic orbitals, in HSE06, without the hole. Atoms keep their numbers in the clean stack. A depth counts from the plane that divides two layers, which an interface's own atoms can lie on either side of. Interface 1 is the Ga face, (0001), of GaN under Al₂SiO₅. Interface 2 is the N face, (000-1), of GaN under Al₂SiO₅. Added atoms follow the last. A change is an atom's binding energy with the defect, less its own in the clean stack. Places in Å count from the defect's centre, with z across the layers. A size check is what a cell of twice the area, relaxed again, would add to a line's initial-state part, going by the potential at that atom in our DFT code's HSE06. The values don't include it.", "mean_lines_of_the_clean_stack": [{"line": "Ga 2p", "layer": "GaN", "inner_atoms": 45, "of_which_a_hole_counts_in_the_mean": 1, "shift_eV": "the zero", "Ga 2p binding energy from the valence edge of GaN, less that of gaseous GaCl₃ from the vacuum, eV": {"HSE06": -11.12, "r²SCAN": -10.54, "PBEsol": -10.21}, "standard_deviation_of_their_initial_state_shifts_in_PBEsol_eV": 0.05, "slope_of_the_layer's_initial_state_shifts_along_z_in_PBEsol_eV_per_nm": 0.02, "part of the line that is screening by the other layers, in the continuum model, eV": 0.04}, {"line": "N 1s", "layer": "GaN", "inner_atoms": 45, "of_which_a_hole_counts_in_the_mean": 1, "shift_eV": "the zero", "N 1s binding energy from the valence edge of GaN, eV": {"HSE06": 395.26, "r²SCAN": 395.72, "PBEsol": 396.19}, "standard_deviation_of_their_initial_state_shifts_in_PBEsol_eV": 0.06, "slope_of_the_layer's_initial_state_shifts_along_z_in_PBEsol_eV_per_nm": 0.02, "part of the line that is screening by the other layers, in the continuum model, eV": 0.04}], "the_same_atoms_in_the_clean_stack": [{"atom": "Ga150", "place": "0.9 Å into the GaN from interface 1", "bonds_angstrom": {"H165": 1.533, "N132": 1.953, "N134": 1.974, "N135": 1.975}, "iao_charge": 0.69, "Ga 2p shift, eV": {"HSE06": -0.23, "r²SCAN": -0.2, "PBEsol": -0.22}, "parts_of_PBEsol's_shift_eV": {"initial_state": -0.22, "final_state": 0.0}}, {"atom": "N134", "place": "1.6 Å into the GaN from interface 1", "bonds_angstrom": {"Ga149": 1.916, "Ga139": 1.935, "Ga119": 1.937, "Ga150": 1.974}, "iao_charge": -0.86, "N 1s shift, eV": {"HSE06": 0.0, "r²SCAN": 0.0, "PBEsol": 0.0}, "parts_of_PBEsol's_shift_eV": {"initial_state": -0.11, "final_state": 0.11}}], "with_the_defect": [{"charge": "+1", "net_spin_moment_mu_B": 0, "Fermi levels at which our DFT code's HSE06 has it lowest of the charges that stayed at the defect, in eV over the valence edge of GaN where that layer comes nearest, in a gap of 3.21 eV": [0.0, 2.91], "place": "1.2 Å into the GaN from interface 1", "atoms_with_a_hole": [{"atom": "Ga150", "which": "0.0 Å from the defect's centre", "place": "1.2 Å into the GaN from interface 1", "bonds_angstrom": {"N132": 1.87, "N135": 1.879, "N134": 1.885}, "bond_angles_degrees": [117, 117, 119], "iao_charge": 0.95, "Ga 2p shift, eV": {"HSE06": 1.57, "r²SCAN": 1.47, "PBEsol": 1.38}, "parts_of_PBEsol's_shift_eV": {"initial_state": 1.38, "final_state": 0.0}, "change_eV": {"HSE06": 1.8, "r²SCAN": 1.67, "PBEsol": 1.6}, "parts_of_PBEsol's_change_eV": {"initial_state": 1.6, "final_state": 0.0}, "size_check_eV": 0.01}, {"atom": "N134", "which": "1.9 Å from the defect's centre", "place": "1.5 Å into the GaN from interface 1", "bonds_angstrom": {"Ga150": 1.885, "Ga149": 1.938, "Ga139": 1.961, "Ga119": 2.041}, "iao_charge": -0.85, "N 1s shift, eV": {"HSE06": 1.05, "r²SCAN": 1.02, "PBEsol": 0.95}, "parts_of_PBEsol's_shift_eV": {"initial_state": 0.94, "final_state": 0.01}, "change_eV": {"HSE06": 1.05, "r²SCAN": 1.01, "PBEsol": 0.95}, "parts_of_PBEsol's_change_eV": {"initial_state": 1.05, "final_state": -0.1}, "size_check_eV": 0.02}], "near_atoms_angstrom": {"Ga150": [0.0, 0.0, 0.0], "N132": [-1.77, -0.52, -0.33], "N135": [0.43, 1.81, -0.27], "N134": [1.38, -1.25, -0.26], "N105": [0.03, 0.01, -2.87], "Ga120": [0.47, 1.82, -2.3], "Ga117": [-1.77, -0.52, -2.33], "Ga119": [1.39, -1.28, -2.31], "Ga147": [-3.08, 0.82, 0.23], "Ga146": [-2.19, -2.34, 0.23], "Ga136": [2.18, 2.34, 0.37], "Ga149": [0.93, -3.08, 0.2], "Ga144": [-0.91, 3.12, 0.28], "Ga139": [3.2, -0.76, 0.29], "O175": [-0.71, 0.89, 3.12], "N131": [-0.82, -3.55, -0.44], "N126": [-2.62, 2.61, -0.41]}, "PBEsol's initial-state changes of the near atoms' lines, with no hole, eV": {"Ga150 2p": 1.6, "N132 1s": 0.88, "N135 1s": 0.72, "N134 1s": 1.05, "N105 1s": 0.58, "Ga120 2p": 0.52, "Ga117 2p": 0.59, "Ga119 2p": 0.68, "Ga147 2p": 0.42, "Ga146 2p": 0.43, "Ga136 2p": 0.39, "Ga149 2p": 0.45, "Ga144 2p": 0.39, "Ga139 2p": 0.43, "O175 1s": 0.76, "N131 1s": 0.37, "N126 1s": 0.35}}, {"charge": "0", "net_spin_moment_mu_B": 1, "hirshfeld_spins_in_dft's_HSE06": {"Ga150": 0.47}, "Fermi levels at which our DFT code's HSE06 has it lowest of the charges that stayed at the defect, in eV over the valence edge of GaN where that layer comes nearest, in a gap of 3.21 eV": [2.92, 3.21], "place": "0.8 Å into the GaN from interface 1", "atoms_with_a_hole": [{"atom": "Ga150", "which": "0.0 Å from the defect's centre", "place": "0.8 Å into the GaN from interface 1", "bonds_angstrom": {"N132": 1.982, "N134": 1.996, "N135": 1.999}, "bond_angles_degrees": [106, 108, 109], "iao_charge": 0.6, "Ga 2p shift, eV": {"HSE06": -0.19, "r²SCAN": -0.21, "PBEsol": -0.19}, "parts_of_PBEsol's_shift_eV": {"initial_state": -0.04, "final_state": -0.15}, "change_eV": {"HSE06": 0.04, "r²SCAN": -0.01, "PBEsol": 0.03}, "parts_of_PBEsol's_change_eV": {"initial_state": 0.18, "final_state": -0.15}, "size_check_eV": 0.01}, {"atom": "N134", "which": "2.0 Å from the defect's centre", "place": "1.5 Å into the GaN from interface 1", "bonds_angstrom": {"Ga149": 1.916, "Ga139": 1.936, "Ga119": 1.962, "Ga150": 1.996}, "iao_charge": -0.85, "N 1s shift, eV": {"HSE06": -0.01, "r²SCAN": 0.0, "PBEsol": 0.02}, "parts_of_PBEsol's_shift_eV": {"initial_state": 0.07, "final_state": -0.05}, "change_eV": {"HSE06": -0.01, "r²SCAN": 0.0, "PBEsol": 0.02}, "parts_of_PBEsol's_change_eV": {"initial_state": 0.18, "final_state": -0.16}, "size_check_eV": 0.01}], "near_atoms_angstrom": {"Ga150": [0.0, 0.0, 0.0], "N132": [-1.77, -0.49, -0.75], "N134": [1.38, -1.24, -0.72], "N135": [0.4, 1.83, -0.7], "O175": [-0.77, 0.96, 2.82], "Ga149": [0.91, -3.03, -0.22], "Ga136": [2.13, 2.35, -0.04], "Ga146": [-2.19, -2.29, -0.19], "Ga147": [-3.07, 0.83, -0.18], "Ga139": [3.16, -0.74, -0.13], "Ga119": [1.35, -1.23, -2.69], "Ga120": [0.44, 1.81, -2.67], "Ga117": [-1.75, -0.48, -2.7], "Ga144": [-0.91, 3.13, -0.13], "N105": [0.02, 0.03, -3.32], "O162": [-2.97, 1.3, 1.54], "O198": [1.57, -0.21, 3.28]}, "PBEsol's initial-state changes of the near atoms' lines, with no hole, eV": {"Ga150 2p": 0.18, "N132 1s": 0.08, "N134 1s": 0.18, "N135 1s": -0.09, "O175 1s": 0.28, "Ga149 2p": 0.02, "Ga136 2p": -0.04, "Ga146 2p": 0.01, "Ga147 2p": 0.0, "Ga139 2p": 0.03, "Ga119 2p": 0.09, "Ga120 2p": -0.04, "Ga117 2p": 0.04, "Ga144 2p": -0.03, "N105 1s": 0.01, "O162 1s": 0.01, "O198 1s": 0.13}}], "agreement_of_the_functionals_on_the_changes": {"margin": 0.1, "all methods": {"on_each_atom's_sign": {"agree": 2, "disagree": 0, "too_close_to_tell": 2}, "on_each_pair's_order": {"agree": 5, "disagree": 0, "too_close_to_tell": 1}}, "r²SCAN against HSE06": {"on_each_atom's_sign": {"agree": 2, "disagree": 0, "too_close_to_tell": 2}, "on_each_pair's_order": {"agree": 5, "disagree": 0, "too_close_to_tell": 1}, "mean_difference": -0.0525, "mean_absolute_difference_as_percent_of_the_mean_size": 7.9, "mean_absolute_difference_in_changes_between_atoms_as_percent_of_their_mean_size": 6.7}, "PBEsol against HSE06": {"on_each_atom's_sign": {"agree": 2, "disagree": 0, "too_close_to_tell": 2}, "on_each_pair's_order": {"agree": 5, "disagree": 0, "too_close_to_tell": 1}, "mean_difference": -0.07, "mean_absolute_difference_as_percent_of_the_mean_size": 11.7, "mean_absolute_difference_in_changes_between_atoms_as_percent_of_their_mean_size": 12.1}}, "median minutes for one hole on 32 CPUs, with each functional starting from the last one's orbitals": {"PBEsol": 6.9, "r²SCAN": 6.1, "HSE06": 48.4}, "run_times": ["single points of the ground state in VASP, in PBEsol, then r²SCAN, then HSE06, 3 runs (274 to 275 atoms): 3,941 to 10,145 s each on 32 vCPUs (AMD EPYC, Intel Xeon).", "single points with a core hole in VASP, in PBEsol, then r²SCAN, then HSE06, 8 runs (274 to 275 atoms): 3,024 to 8,063 s each on 32 vCPUs (AMD EPYC, Intel Xeon).", "single points with a core hole in VASP, in PBEsol, then r²SCAN (274 atoms): 1,353 s on 32 vCPUs (AMD EPYC)."]}